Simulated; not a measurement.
{"formula": "Ba2Mn2F11", "space_group": "P3_2", "property": "Bader charges", "method": {"name": "r²SCAN+U (U = 1.7 eV on Mn), with Bader's analysis of the density", "program": "our DFT code", "known_error": "In our tests on over 100 crystals, our DFT code's and VASP's mean charges of an element differed by 0.01 e in the median, and by about 0.3 e at most, in perchlorates, where our DFT code's match a calculation with all the electrons."}, "notes": ["Sites are numbered by element in the order of the structure's list, and are given only where an element's atoms differ by 0.05 e or more.", "A Bader charge is not an oxidation state: in a salt it's usually smaller, and in an alloy it also counts how the atoms share the space.", "Our own script averages the atoms' charges, and gives any maximum of the density on a bond between two like atoms of a non-metal or metalloid to those atoms.", "The remaining notes are on the crystal's structure and ground state.", "In our tests on five chlorides and bromides, the gap in r²SCAN with a U was up to 1.5 eV too narrow. We have tested no fluoride, whose gap may be several eV too narrow.", "r²SCAN+U can choose the wrong magnetic order, or give one to a crystal that really has none."], "caution": "The crystal's structure or ground state is in some doubt; see the notes after the results.", "structure": {"cell": {"a": 7.483, "c": 13.639}, "sites": [["Ba", "3a", 0.033, 0.1824, 0], ["Ba", "3a", 0.0818, 0.4765, 0.5084], ["Mn", "3a", 0.133, 0.7345, 0.092], ["Mn", "3a", 0.4445, 0.1606, 0.5871], ["F", "3a", 0.053, 0.25, 0.6619], ["F", "3a", -0.0123, 0.757, 0.505], ["F", "3a", 0.0238, 0.2505, 0.328], ["F", "3a", 0.2194, 0.1723, 0.8274], ["F", "3a", 0.1518, 0.4783, 0.8596], ["F", "3a", 0.3074, 0.6683, 0.0285], ["F", "3a", 0.4748, 0.368, 0.6718], ["F", "3a", 0.2853, 0.2142, 0.5056], ["F", "3a", 0.5476, 0.5894, 0.834], ["F", "3a", 0.5999, 0.0959, 0.6646], ["F", "3a", 0.6573, 0.3283, 0.1912]], "relaxed_in": "r²SCAN+U (U = 1.7 eV on Mn)", "starting_structure": "a calculated one from the Materials Project"}, "values": {"mean_charges_e": {"Ba": 1.77, "Mn": 2.16, "F": -0.71}, "charges_of_unlike_sites_e": {"Mn1": 2.04, "Mn2": 2.27, "F1": -0.78, "F2": -0.84, "F3": -0.7, "F4": -0.72, "F5": -0.73, "F6": -0.72, "F7": -0.69, "F8": -0.68, "F9": -0.69, "F10": -0.67, "F11": -0.64}, "mean_basin_volumes_Å3": {"Ba": 24.2, "Mn": 6.9, "F": 13.9}}, "ground_state": {"method": "r²SCAN+U", "program": "our DFT code", "energy_above_hull_meV_per_atom": 67, "magnetic_order": "ferromagnetic", "kind_of_order_is_decided_in_this_method": false}, "notes_on_the_results": {"notes": ["The basins leave out 2% of the cell, where the density is under 0.001 electrons per bohr³.", "The remaining notes are on the crystal's structure and ground state.", "The crystal's relaxation moved far from the starting structure.", "The magnetic order is undecided, since the lowest states are too close to rank with confidence."]}, "run_times": {"this_property": ["Our DFT code, r²SCAN+U single point with Bader charges (45 atoms, 72 k-points, spin-polarised): 2.5 min on 16 vCPUs (AMD EPYC)."]}}